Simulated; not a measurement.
{"material": "amorphous In₄₇Ga₃₇Zn₁₆ oxide", "nominal_atomic_percent": {"Ga": 15.29, "In": 19.42, "O": 58.68, "Zn": 6.61}, "how_its_cells_were_made": "The learned potential PET-MAD-S 1.6 cooled 6 melts of about 98 atoms (starting temperature 3300 to 3600 K) at 73 to 78 K/ps, with its pressure corrected to DFT's, to 45% of their starting temperature, and then to 300 K in a few ps. VASP, in r²SCAN+rVV10 without spin, then relaxed each glass's atoms and volume at 0 K. Springs kept the hot anions from pairing. So fast a quench leaves more disorder than a real glass has, and the composition may really crystallise or unmix.", "cells": 6, "density": {"method": "The volume that VASP's r²SCAN+rVV10 gave after the learned potential's quench.", "known_error": "It was 4% from the measured density (root mean square) in 45 oxide glasses and dense films.", "g_per_cm3": 6.1}, "thermal_conductivity": {"method": "Calculated by the harmonic theory of Allen and Feldman, in r²SCAN+rVV10 without spin, by our plane-wave PAW DFT code. That relaxed each cell's atoms again at its volume, to 0.003 eV/Å, and found its force constants by perturbation theory, at 500 eV and Γ. They were interpolated to 4×4×4 wavevectors, with the long-ranged forces of the Born charges. A mode's diffusivity sums its couplings to the others by the heat flux, and we gave that sum's delta function a Gaussian's standard deviation of 0.99 to 1.1 meV, which is four spacings of the lower half of the modes. The modes have Bose–Einstein statistics, and the structure is frozen at every temperature. Anharmonicity, the long free paths of sound waves, any electrons' heat and a film's interfaces are left out.", "known_error": "It usually reads low, and it failed its check on films. For about 55 bulk oxide glasses at room temperature, it gave a median 0.8 of the measured value, and 0.65 to 1.1 for eight in ten. About a quarter of those were measured as diffusivities, which we multiplied by our own heat capacities. For 19 oxide and nitride films the median was 0.8 too, but that range was 0.5 to 1.6, and it predicted the changes between one laboratory's films no better than assuming none. In–Zn and In–Ga–Zn oxides read 0.45 to 0.75, and no oxide of Hf or Zr could be checked. Other temperatures are nearly unchecked, and the cold values can be much lower still, as Si₃N₄'s was at 100 K.", "numerical_tests": "In tests on three to fourteen oxide cells each, other k-points, a higher cutoff or HSE06 moved the value at 300 K by under 2%. Twice the atoms moved Al₂O₃'s by 2%, and SiO₂'s by −1 ± 8%. VASP's force constants, with our own sum, agreed within 3% in two cells.", "cautions": ["Some of these results are doubtful; see the notes after them."], "at_300_k_w_per_m_k": 0.775, "its_standard_error_over_the_cells": 0.01, "by_cell_at_300_k_w_per_m_k": {"1": 0.81, "2": 0.718, "3": 0.796, "4": 0.796, "5": 0.781, "6": 0.752}, "thermal_diffusivity_at_300_k_mm2_per_s": 0.306, "by_temperature_w_per_m_k": {"100 K": 0.445, "150 K": 0.579, "200 K": 0.67, "250 K": 0.732, "300 K": 0.775, "400 K": 0.828, "500 K": 0.856, "600 K": 0.873}, "notes_on_the_results": {"cautions": ["In cell 5, the Bragg reflections are near or over our limit for a glass, so there may be some crystalline order.", "In cells 2 and 4, some interpolated modes away from Γ are imaginary, and are left out."]}}, "minimum_thermal_conductivity": {"method": "Cahill and Pohl's formula, for comparison, with the speeds of sound from Voigt's averages of VASP's r²SCAN+rVV10 elastic constants. For those a learned potential proposed how the ions follow a strain.", "known_error": "For about 75 oxides and nitrides, the value at 300 K was a median 1.0 times the measured one, and 0.7 to 1.6 for eight in ten. Such cells' Young's moduli average about a fifth under the measured ones, so the speeds are probably a tenth low.", "longitudinal_and_transverse_speeds_km_per_s": [4.92, 2.5], "at_300_k_w_per_m_k": 0.91, "at_high_temperature_w_per_m_k": 1.0}, "thermodynamics": {"method": "Our harmonic sums over the same r²SCAN+rVV10 modes of our DFT code, at constant volume.", "known_error": "They weren't checked against measurements. They leave out anharmonicity, expansion, the glass transition and the configurational entropy.", "heat_capacity_j_per_g_k": {"100 K": 0.187, "150 K": 0.27, "200 K": 0.334, "250 K": 0.381, "300 K": 0.415, "400 K": 0.458, "500 K": 0.483, "600 K": 0.497}, "vibrational_entropy_at_300_k_j_per_k_and_mole_of_atoms": 21.6, "zero_point_energy_mev_per_atom": 63.6}, "vibrations": {"method": "Our sums over the same harmonic r²SCAN+rVV10 modes and Allen–Feldman diffusivities of our DFT code, with the cells pooled. A participation ratio is 1 where all atoms share a mode's energy equally.", "known_error": "They weren't checked against measurements. In four cells of various glasses, VASP's wavenumbers agreed within about 5 cm⁻¹ (root mean square). So small a cell describes the lowest band poorly, and overstates a localised mode's participation ratio.", "columns": ["per cent of the modes", "their mean diffusivity in mm²/s", "per cent of the conductivity at 300 K", "their mean participation ratio at Γ", "per cent of the infrared intensity at Γ, by the Born charges of every cell"], "by_wavenumber_per_cm": {"0 to 50": [1.9, 0.831, 6.6, 0.16, 0.3], "50 to 100": [9.1, 0.465, 17.5, 0.29, 1.3], "100 to 150": [12.0, 0.408, 19.9, 0.33, 2.1], "150 to 200": [10.1, 0.357, 14.3, 0.39, 4.2], "200 to 250": [8.8, 0.283, 9.5, 0.39, 5.7], "250 to 300": [7.6, 0.221, 6.2, 0.37, 6.3], "300 to 350": [6.6, 0.202, 4.6, 0.31, 9.1], "350 to 400": [5.7, 0.217, 4.0, 0.26, 12.0], "400 to 450": [5.4, 0.225, 3.7, 0.23, 13.9], "450 to 500": [6.2, 0.228, 3.9, 0.24, 14.4], "500 to 550": [6.1, 0.215, 3.4, 0.25, 10.4], "550 to 600": [5.8, 0.207, 2.8, 0.22, 6.1], "600 to 650": [5.1, 0.171, 1.8, 0.17, 5.6], "650 to 700": [4.4, 0.139, 1.1, 0.14, 4.2], "700 to 750": [3.6, 0.098, 0.6, 0.09, 2.9], "750 to 800": [1.5, 0.044, 0.1, 0.05, 1.3], "800 to 850": [0.2, 0.014, 0.0, 0.02, 0.3]}}, "dielectric_response": {"method": "Perturbation theory in r²SCAN+rVV10 by our DFT code, on a shifted 2×2×2 mesh, with the ions' part from the harmonic modes at Γ. One soft mode can dominate that part in a cell, so these are medians over every cell.", "known_error": "These weren't themselves checked against measurements. In 356 oxide cells both constants were a median 2% above those of a method in VASP, whose static constant erred by about 25% against measured oxides. That one was 1.6 to 1.8 times too high for five of nine films with much La or Zr, and only 0.4 to 0.6 of the four highest measured constants, those of Nb₂O₅, SrTa₂O₆, LaLuO₃ and a bismuth borate.", "electronic_dielectric_constant": 4.12, "static_dielectric_constant": 15.2, "mean_born_charges_e": {"Ga": 2.92, "In": 3.25, "O": -2.07, "Zn": 2.12}}, "run_times": ["r²SCAN+rVV10 relaxation, perturbation theory with a field and Allen–Feldman sums in our DFT code, 6 runs (97 to 99 atoms): 659 to 804 s each on 16 vCPUs (AMD EPYC)."]}